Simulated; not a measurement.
{"formula": "C4H4CdN10", "space_group": "Pbcn", "property": "effective masses", "method": {"name": "r²SCAN+rVV10 without spin–orbit coupling or phonons, as the bare bands' conductivity masses, averaged over each edge's carriers at 300 K", "program": "The DFT code and BoltzTraP2 26.3.1"}, "notes": ["A carrier's mass is the harmonic mean over directions.", "The distance to the next band is the least at one k-point, among the states within 0.1 eV of the edge.", "A density-of-states mass gives the effective density of states at 300 K, and can lie under the conductivity mass where a band isn't parabolic.", "The remaining notes are on the crystal's structure and ground state.", "The gap in r²SCAN+rVV10 is typically 20 to 30% too narrow, by our tests."], "caution": "Some of these results are doubtful; see the notes after them.", "structure": {"cell": {"a": 7.619, "b": 11.062, "c": 9.328}, "sites": [["Cd", "4c", 0, 0.138, 0.25], ["C", "8d", 0.1346, 0.0946, 0.5992], ["C", "8d", 0.2125, 0.3927, 0.2852], ["N", "8d", 0.0269, 0.0549, 0.4927], ["N", "8d", 0.1219, 0.4149, 0.407], ["N", "8d", 0.1931, 0.027, 0.7111], ["N", "8d", 0.1903, 0.2092, 0.6018], ["N", "8d", 0.2116, 0.2819, 0.2214], ["H", "8d", 0.126, 0.3459, 0.4808], ["H", "8d", 0.1427, 0.4973, 0.4501]], "relaxed_in": "r²SCAN+rVV10", "starting_structure": "a measured one from the Crystallography Open Database"}, "values": {"electron_mass_mₑ": 4.4, "electron_masses_by_direction_mₑ": {"along c": 3.0, "along a": 4.3, "along b": 8.4}, "electron_density_of_states_mass_mₑ": 3.5, "effective_density_of_conduction_states_at_300_K_per_cm3": 1.6e+20, "conduction_bottom_at": "Γ", "distance_to_the_next_conduction_band_eV": 0.0, "hole_mass_mₑ": 4.4, "hole_masses_by_direction_mₑ": {"along a": 2.8, "along c": 3.7, "along b": 24}, "hole_density_of_states_mass_mₑ": 4.6, "effective_density_of_valence_states_at_300_K_per_cm3": 2.4e+20, "valence_top_at": "Γ", "distance_to_the_next_valence_band_eV": 0.0}, "ground_state": {"method": "r²SCAN+rVV10", "program": "dft", "energy_above_hull_meV_per_atom": 155, "magnetic_order": "none"}, "notes_on_the_results": {"on_the_method": {"known_error": "We have no test on bands as narrow as its electrons' and holes', whose masses depend strongly on the functional, and whose real carriers often hop as small polarons."}}, "run_times": {"this_property": ["r²SCAN+rVV10 single point with band energies, 6 runs (76 atoms, 18 k-points): from 11 s (bands at 4 k-points) to 1.7 min (bands at 320 k-points) on 16 vCPUs (AMD EPYC), summing to 6.0 min.", "BoltzTraP2, band interpolation and Boltzmann transport (76 atoms, 8 bands, 369 irreducible k-points): 6 s on 4 vCPUs (AMD EPYC).", "Together these used 96 vCPU-minutes."]}}